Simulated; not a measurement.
{"formula": "In3PO4", "space_group": "P6_3", "property": "point defect", "of": {"defect": "Cl on O's site", "site": ["O", "6c", 0.1319, 0.5513, 0.6177]}, "method": {"name": "r²SCAN supercell at one k-point, searched from several starting structures in PBEsol, relaxed in VASP, given its energies by single points in our DFT code, corrected for its size, and set against HSE06's band edges", "program": "VASP 6.6.1 for the supercells' structures, with our DFT code for their energies, our DFT code for the band edges and the permittivity, and pydefect 0.10.1 for the correction", "known_error": "Twenty donors' levels were 0.15 eV from measured ones on average, but the seven deeper than 0.1 eV were 0.4 off and the worst 1.4; formation energies were 0.5 eV off for Schottky and Frenkel pairs, nearly all in halides, and a like calculation of neutral oxygen vacancies was 0.8 eV off. All those tests but the oxygen vacancies' had VASP's energies for the supercells, and not our DFT code's. The cells weren't relaxed again in our DFT code, which would usually change the energies only slightly."}, "notes": ["Charges from +1 to −1 were calculated, in a supercell of 48 atoms whose images lie 9.6 Å apart. There, at one mean-value k-point, away from Γ, VASP relaxed twelve defect structures with PBEsol, and then, with r²SCAN, the best at each charge that the defect held. A relaxation stops, often at its first step in the second functional, once it is predicted to gain under 4 meV more in the first or 8 meV in the second, and that gain is counted. One that runs out of steps may have up to 50 meV left. The size correction (after Kumagai and Oba) uses a static permittivity of 19.4 to 19.8 by axis. Of two sites it is on the one that is lowest at a charge of +1, by 0.05 eV in PBEsol. Its other charges were started only there, and on another site its levels may differ.", "Only the nearest neighbours are listed, so longer bonds may be left out.", "The remaining notes are on the crystal's structure and ground state.", "The gap of an oxide of Zn, Cd, In or tetravalent Sn in r²SCAN is often half the real one."], "caution": "Some of these results are doubtful; see the notes after them.", "structure": {"cell": {"a": 8.324, "c": 4.835}, "sites": [["In", "6c", 0.0871, 0.351, 0], ["P", "2b", "1/3", "2/3", 0.5107], ["O", "2b", "1/3", "2/3", 0.1896], ["O", "6c", 0.1319, 0.5513, 0.6177]], "relaxed_in": "r²SCAN", "starting_structure": "a calculated one, made by putting other elements into a structure from the Materials Project or the Crystallography Open Database and relaxing it with the learned potential PET-OMat"}, "values": {"host_band_gap_eV": 1.18, "stable_charges": [1, -1], "transition_levels": [{"charges": "+1/-1", "above_valence_band_eV": 0.47, "below_conduction_band_eV": 0.71}], "formation_energy_with_fermi_level_at_valence_band_top_eV": {"+1": 1.55, "-1": 2.5}, "formation_energy_with_fermi_level_in_mid_gap_eV": 1.9, "growth_for_these_energies": {"favours_the_defect": "most", "chemical_potentials_from_elements_at_0_K_eV": {"Cl": -1.96, "O": -3.21}, "in_equilibrium_with": ["the phases into which the crystal would decompose, in its place", "elemental In", "solid In₃(PO₄)₂ from the Materials Project", "solid InCl from the Materials Project", "solid InP from the Materials Project"]}}, "ground_state": {"method": "r²SCAN", "program": "our DFT code", "energy_above_hull_meV_per_atom": 51, "magnetic_order": "none"}, "notes_on_the_results": {"notes": ["Aligned by the mean electrostatic potential, HSE06's valence-band top lies 0.13 eV below r²SCAN's, and its conduction-band bottom 0.12 eV above r²SCAN's, whose gap is 0.93 eV with the supercell's settings. Unless it is said below, a deep level stays put while those edges move, so its depth changes by that edge's shift.", "The formation energies and levels are from single points in our DFT code with r²SCAN, at the same k-point, on the structures that VASP relaxed: the perfect cell's and the defect's at charges of +1, 0 and −1. The elements' energies are our DFT code's too, as the chemical potentials are. The structures, the spins and the orbitals that decide which states count are VASP's. So are r²SCAN's own gap and band edges above.", "The level (+1/−1) takes more than one electron at once (negative U), and there the charge 0 lies 0.45 eV higher by a hydrogen-like estimate.", "At a charge of +1, it has 1 P at 2.07 Å, where O had 1 P at 1.55 Å, and 2 In atoms have moved 0.7 to 0.8 Å away from the defect's site. At a charge of −1, it has 5 In at 2.66 to 3.22 Å and 5 O at 2.96 to 3.17 Å, where O had 1 P at 1.55 Å, 3 In at 2.39 to 3.22 Å and 4 O at 2.52 to 3.09 Å (of which 1 P is now 3.28 Å away), and lies 0.5 Å off the site, and one P atom has moved 1.4 Å away from the defect's site.", "These energies put the crystal 51 meV per atom above its competing phases of other formulas, so it is taken as level with them, which narrows the chemical potentials' range or fixes them.", "Cl₂ and O₂ are taken as no richer than at 1000 K and 1 bar, and all else is at 0 K. No growth is in equilibrium with so unstable a crystal. Its own atoms' chemical potentials are on average 0.05 eV higher than those that are used, and one element's may be many times that, which would shift the formation energies, but not the levels. The supercell's shape and volume were held, and the strain around this Cl reaches its images, so the formation energies may be too high or too low."]}, "run_times": {"this_property": ["Our DFT code, r²SCAN single point (16 atoms, 45 k-points): 10 s on 4 vCPUs (Intel Xeon).", "Our DFT code, HSE06 single point with band energies (16 atoms, 96 k-points, bands at 4 k-points): 3.0 min on 16 vCPUs (AMD EPYC).", "Our DFT code, r²SCAN single point with band energies (16 atoms, 96 k-points, bands at 4 k-points): 21 s on 4 vCPUs (AMD EPYC).", "Our DFT code, r²SCAN DFPT Γ-point phonons, permittivity and Born charges with their ground state (16 atoms, 96 k-points, further k-points of its own for the field's response): 85 s on 16 vCPUs (AMD EPYC).", "pydefect, finite-size charge corrections, 11 runs: 2 to 4 s each on 4 vCPUs, summing to 29 s.", "Our DFT code, r²SCAN single point, 4 runs (48 atoms, 1 k-point): from 17 s to 50 s (spin-polarised) on 4 vCPUs (Intel Xeon), summing to 1.9 min.", "Its runs, timed or not, include those on the perfect crystal, and any on an element, but not those behind its hull of competing phases."]}}